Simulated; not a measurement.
{"formula": "TiV5C4", "space_group": "C2/m", "property": "plasma frequency and Fermi velocity", "method": {"name": "r²SCAN", "program": "The DFT code and BoltzTraP2 26.3.1", "known_error": "In our tests on 28 metals, its plasma frequencies missed the measured ones by 13% in the median and were mostly too high, most of all in the magnets Fe and FeSn, at 1.7 and 2.6 times the measured."}, "notes": ["BoltzTraP2 interpolated the bands from 1453 irreducible k-points. The sums over the Fermi surface are at 300 K, without spin–orbit coupling. The plasma frequency is Drude's, unscreened. All electrons are taken to have one mean free path λ, which isn't calculated. Correlations that make electrons heavier are left out.", "These are the figures of the magnetic order that is given, and can change much with that order."], "caution": "The crystal's structure or ground state is in some doubt; see the notes after the results.", "structure": {"cell": {"a": 12.668, "b": 2.927, "c": 5.9, "beta": 106.3}, "sites": [["Ti", "2a", 0, 0, 0], ["V", "2c", 0, 0, 0.5], ["V", "4i", 0.3275, 0, 0.6727], ["V", "4i", 0.3371, 0, 0.1484], ["C", "4i", 0.1727, 0, 0.0942], ["C", "4i", 0.4925, 0, 0.7345]], "relaxed_in": "r²SCAN", "starting_structure": "a calculated one from the Alexandria database"}, "values": {"plasma_frequency_eV": 2.71, "rms_fermi_velocity_1e5_m_per_s": 2.39, "resistivity_times_mean_free_path_1e-16_ohm_m2": 17.8, "lowest_plasma_frequency_eV": 2.26, "highest_plasma_frequency_eV": 2.99, "resistivity_times_mean_free_path_along_best_axis_1e-16_ohm_m2": 15.9, "resistivity_times_mean_free_path_along_worst_axis_1e-16_ohm_m2": 22.9, "spin_polarisation_of_current_percent": -15}, "ground_state": {"method": "r²SCAN", "program": "dft", "energy_above_hull_meV_per_atom": 80, "magnetic_order": "ferromagnetic", "kind_of_order_is_decided_in_this_method": false}, "notes_on_the_results": {"notes": ["The plasma frequency is 2.99 eV at 9° from c, 2.81 along b and 2.26 at 9° from the normal to the bc plane, with a root mean square of 2.71.", "The resistivity times λ is 15.9 × 10⁻¹⁶ Ω m² at 11° from c, 16.2 along b and 22.9 at 11° from the normal to the bc plane, with a harmonic mean of 17.8.", "The mean plasma frequency is 1.77 eV for the majority spin and 2.05 eV for the minority spin, which add in squares. In these sums the two spins have 0.23 and 0.28 states per eV and atom, with root-mean-square velocities of 2.32 and 2.45 × 10⁵ m/s. With one relaxation time, the current's spin polarisation is 15%, in favour of the minority spin.", "The remaining notes are on the crystal's structure and ground state.", "The magnetic order is undecided, since the lowest states are too close to rank with confidence. DFT often gives a metal weak moments that the real one lacks, so this one's may not be real."]}, "run_times": {"this_property": ["r²SCAN single point with band energies, 6 runs (10 atoms, 972 k-points, spin-polarised): from 24 s (bands at 320 k-points) to 32 s (bands at 726 k-points) on 16 vCPUs (AMD EPYC), summing to 2.9 min.", "BoltzTraP2, band interpolation and Boltzmann transport, 3 runs (10 atoms, 11 bands): from 6 s (205 irreducible k-points) to 15 s (1,453 irreducible k-points) on 4 vCPUs (AMD EPYC), summing to 28 s.", "Together these used 49 vCPU-minutes."]}}